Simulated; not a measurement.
{"formula": "WGe2", "space_group": "Pnma", "property": "dilute substitutional solute", "of": {"solute": "Ga"}, "method": {"name": "r²SCAN supercell, relaxed in a fixed cell and corrected for its strain", "program": "dft", "known_error": "In pure non-magnetic metals, plain r²SCAN missed 22 measured heats of solution by 0.13 eV on average and up to 0.5, 32 changes of volume by 0.6 Å³ and up to 3.8, with transition metals' the worst, and 18 bindings with a vacancy by 0.07 eV and up to 0.2, and all three heats at saturation were 0.3 to 0.7 eV too high; no compound was checked."}, "notes": ["One atom of Ga took the place of one of Ge or W in a supercell of 48 atoms that repeats every 9.4 Å, and the atoms were relaxed in the fixed cell. Each of three unlike sites was calculated.", "An element's sites are numbered in the order in which the structure lists them.", "The values leave out spin–orbit coupling."], "caution": "The crystal's structure or ground state is in some doubt; see the notes after the results.", "structure": {"cell": {"a": 6.377, "b": 3.466, "c": 8.539}, "sites": [["W", "4c", 0.2486, 0.25, 0.1706], ["Ge", "4c", 0.0645, 0.25, 0.8685], ["Ge", "4c", 0.1337, 0.25, 0.4598]], "relaxed_in": "r²SCAN", "starting_structure": "a calculated one from the Materials Project"}, "values": {"replaces": "Ge", "site": ["Ge", "4c", 0.1337, 0.25, 0.4598], "heat_of_solution_from_its_element_eV": -0.06, "chemical_potential_of_the_replaced_atom_for_that_heat_from_its_element_eV": 0.0, "heat_of_solution_at_saturation_eV": 0.06, "change_of_volume_Å3_per_solute_atom": -0.2}, "ground_state": {"method": "r²SCAN", "program": "dft", "energy_above_hull_meV_per_atom": 69, "magnetic_order": "none"}, "notes_on_the_results": {"notes": ["Its heat of solution on Ge2 is −0.06 eV, counted from α-Ga (space group Cmce), so dissolving it gives off heat. By these energies the host lies above a mixture of other phases, and so can't grow in equilibrium. The conditions that those would set stand in for its growth, with a chemical potential, counted from the element at 0 K, of 0.00 eV for Ge. The heat would be −0.01 eV on Ge1 and 2.76 eV on W. At saturation the heat on Ge2 is 0.06 eV, with chemical potentials, counted from the elements at 0 K, of −0.11 eV for Ga and 0.00 eV for Ge, in equilibrium with elemental Ge, elemental W and solid WGa₄ (structure by analogy). That heat depends on how stable solid WGa₄ really is, for which only a predicted structure was used. The higher the heat at saturation, the less dissolves. The host lies 69 meV per atom above its competing phases of other formulas, and is taken as level with them for the chemical potentials, which is a convention: setting them by the host and some of those phases could move a heat by many times that much.", "With the Ga on Ge2, relaxing moves the nearest atoms: 4 Ge by 0.04 Å inwards; 4 W by 0.03 Å outwards. The Ga ends 0.02 Å off the site, and as nearest neighbours has 4 Ge at 2.50 to 2.66 Å and 4 W at 2.59 to 2.73 Å. By the cell's stress and the host's bulk modulus, each atom of Ga would hardly change the crystal's volume, by −0.2 Å³. This state has no moments, and no run started with one on the solute.", "On Ge1 the Ga would change the volume by +0.0 Å³, and has 5 W at 2.68 to 2.88 Å and 5 Ge at 2.68 to 3.10 Å. On W it would change the volume by +6.6 Å³, and has 9 Ge at 2.51 to 2.87 Å.", "No site between the atoms was calculated. Each cell was relaxed again after the Ga had been pushed 0.3 Å off its place, so that no symmetry could hold it. That gained no more than 0.02 eV. A lower form may still have been missed. Zero-point motion and the entropy of vibrations are left out.", "The remaining notes are on the crystal's structure and ground state.", "Learned potentials relaxed some other structures of this formula and put them higher, and DFT didn't calculate them, so one may still be lower."]}, "run_times": {"this_property": ["Choice of a supercell: 2 s on 16 vCPUs (AMD EPYC).", "r²SCAN single point (12 atoms, 864 k-points): 17 s on 16 vCPUs (AMD EPYC).", "r²SCAN single point, 8 runs: from 13 s (12 atoms, 864 k-points) to 3.1 min (48 atoms, 6×6×6 k-mesh) on 16 vCPUs (AMD EPYC), summing to 12 min.", "r²SCAN relaxation in a fixed cell, 9 runs (48 atoms, 3×3×3 k-mesh): from 37 s (5 steps) to 99 s (7 steps) on 16 vCPUs (AMD EPYC), summing to 8.4 min.", "Together these used 5.5 vCPU-hours.", "Its runs, timed or not, include those on the perfect crystal, but not any shared ones behind its elements' energies and its competing phases."]}}